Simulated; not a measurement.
{"formula": "Rb4CdV5O15Cl", "space_group": "P4", "property": "surface energy and band edges", "of": {"face": "(2 0 1)", "terminations": ["O, with 2 O at 0.22 Å, O at 0.37 Å, Cl at 0.55 Å, VO (out of VO2) at 1.07 Å and V at 1.20 Å beneath it as cut", "O (out of VO2), with O at 0.20 Å and O at 1.43 Å beneath it as cut"]}, "method": {"name": "r²SCAN on a slab", "program": "dft"}, "notes": ["The cut isn't flat, but goes round some atoms.", "The slab's two sides differ, so its energy and stress are their means, and any pair of numbers is in the order of the terminations.", "The slab is bare and stoichiometric. A learned potential (PET-OMat) chose its cut.", "The remaining notes are on the crystal's structure and ground state.", "In our tests on thirteen oxides of pentavalent V, the gap in r²SCAN was from 13% narrower than the measured one to 30% wider, and more often wider."], "caution": "Some of these results are doubtful; see the notes after them.", "structure": {"cell": {"a": 9.14, "c": 5.579}, "sites": [["Rb", "4d", 0.164, 0.325, 0], ["Cd", "1a", 0, 0, 0.5659], ["V", "1b", 0.5, 0.5, 0.5464], ["V", "4d", 0.1426, 0.6175, 0.5212], ["O", "1b", 0.5, 0.5, 0.2626], ["O", "2c", 0, 0.5, 0.6338], ["O", "4d", 0.1135, 0.7865, 0.624], ["O", "4d", 0.1415, 0.6155, 0.2285], ["O", "4d", 0.3097, 0.5529, 0.6354], ["Cl", "1a", 0, 0, 0.1016]], "relaxed_in": "r²SCAN", "starting_structure": "a measured one from the Crystallography Open Database", "slab": {"atoms": 130, "thickness_A": 17.7, "surface_cell": {"a": 9.14, "b": 14.42, "gamma": 90.0}}}, "values": {"mean_surface_energy_J_per_m2": null, "ionisation_energy_eV": null, "electron_affinity_eV": null}, "ground_state": {"method": "r²SCAN", "program": "dft", "energy_above_hull_meV_per_atom": 0, "magnetic_order": "none"}, "notes_on_the_results": {"notes": ["Those differ slightly, which adds to the error of any difference between the runs, and can by itself fail a check.", "As cut, the slab has an electric field inside, from a polar cut or from charge that passes between its sides, and it wasn't relaxed. Another termination of this face needn't have one. Such a field tilts a slab's levels, and makes its energy depend on its thickness. So its figures are unreliable, and none is given as a value.", "The cut breaks 13.7 Rb–O (2.89 to 3.76 Å), 1.5 Cd–O (2.23 Å), 1.5 Rb–Cl (3.37 Å), 1.5 V–O (1.87 Å) and 0.8 Cd–Cl (2.99 Å) bonds per nm², for the two new faces together."], "on_the_method": {"known_error": "None applies, since it gives no value."}}, "run_times": {"this_property": ["The learned potential PET-OMat, first guess at the structure, which DFT may not use (26 atoms): 13 s on 4 vCPUs (AMD EPYC).", "The learned potential PET-OMat, screening and relaxations of candidate slabs, 6 runs (at most 128 atoms): from 2.4 min (1 face) to 13 min (12 faces) on 16 vCPUs, summing to 33 min.", "r²SCAN single point, 2 runs (78 atoms, cell with vacuum): 10 min (9 k-points) and 37 min (36 k-points) on 16 vCPUs (Intel Xeon).", "r²SCAN single point, 6 runs (26 atoms): from 37 s (45 k-points) to 82 s (42 k-points) on 4 vCPUs (Intel Xeon), summing to 5.9 min.", "r²SCAN single point, 22 runs: from 47 s (78 atoms, 12 k-points, cell with vacuum) to 40 min (156 atoms, 24 k-points, cell with vacuum) on 16 vCPUs, summing to 3.4 h.", "r²SCAN single point with band energies, 2 runs (26 atoms, bands at 1 k-point): 22 s (16 k-points) and 36 s (36 k-points) on 4 vCPUs (Intel Xeon).", "HSE06 single point with band energies (26 atoms, 36 k-points, bands at 4 k-points): 89 s on 16 vCPUs (Intel Xeon).", "Together these used 76 vCPU-hours.", "These runs were for 9 cuts of its faces together."]}}